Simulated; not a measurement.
{"formula": "Rb2TiPoSe2", "space_group": "C2/m", "property": "orbital make-up of the electronic states", "method": {"name": "r²SCAN+rVV10, with Löwdin's projections of the states", "program": "our DFT code", "known_error": "In our tests on 61 crystals, our DFT code and VASP agreed within 0.05 eV on a centre and 1 point on a share nine times in ten, but another choice of orbitals often changes a share by 10 to 60% of itself, and typically moves a centre by 0.1 eV, or by 0.3 for an early metal's d and 0.7 for a metal's p."}, "notes": ["Our DFT code projects the states on free atoms' orbitals, made orthogonal by Löwdin's method, and our own script averages over energy, so counts and shares are approximate.", "A shell's centre is the mean energy of the middle 80% of its filled states, over all its element's atoms, and its marks are the means around their 10% and 90% points. Its count includes its share of the bonds, so a formally empty shell has one too.", "Energies are from the valence-band top, and states are counted down to −17 eV. A shell may have gaps between its marks, so its centre is a mean and needn't be a level. Weight in a distant band can pull a mark far out, and the centre too.", "The shares of the highest filled and the lowest empty state are means over any states that are degenerate with them. Those within 0.3 eV can differ, since a flatter band nearby can outweigh that state.", "The rest of the states lies in shells that aren't named, such as most elements' outer s, or in no orbital, as between the atoms. Most metals' empty p shells aren't projected on, so their neighbours' counts and shares take in part of that weight.", "These states are calculated without spin–orbit coupling, which would split Po 6p, Rb 4p and Se 4p, and could mix or swap the make-up of the band edges.", "The remaining notes are on the crystal's structure and ground state.", "Nearly all the compounds of Po from which the hull is built are copies of like elements' compounds, so a missing competing phase is likelier than usual.", "The ground state's two gaps alone don't show whether spin–orbit coupling has inverted the bands.", "Without spin–orbit coupling, the gap in r²SCAN+rVV10 of a compound of Pb, Bi or Po can be far wider than the real one, as it is in PbTe and Bi₂Te₃.", "With spin–orbit coupling a gap in r²SCAN+rVV10 is usually too narrow, unless the bands are inverted, so it needn't be nearer the real one than the gap without."], "structure": {"cell": {"a": 14.235, "b": 7.315, "c": 10.369, "beta": 124.34}, "sites": [["Rb", "4i", 0.0751, 0, 0.3589], ["Rb", "4i", 0.2869, 0, 0.1553], ["Ti", "4i", 0.3837, 0, 0.8244], ["Po", "4i", 0.3891, 0, 0.5743], ["Se", "4g", 0, 0.2487, 0], ["Se", "4i", 0.2006, 0, 0.7677]], "relaxed_in": "r²SCAN+rVV10", "starting_structure": "a guess, made by putting other elements into another crystal's structure, with its cell estimated from like compounds, by learned potentials and a fit to DFT's volumes"}, "values": {"filled_shells": {"Rb 4p": {"electrons_per_atom": 6.0, "centre_eV": -10.78, "lower_mark_eV": -11.1, "upper_mark_eV": -10.5}, "Ti 3d": {"electrons_per_atom": 2.7, "centre_eV": -1.9, "lower_mark_eV": null, "upper_mark_eV": -0.7}, "Po 6p": {"electrons_per_atom": 4.8, "centre_eV": -0.86, "lower_mark_eV": -1.9, "upper_mark_eV": -0.2}, "Se 4p": {"electrons_per_atom": 4.8, "centre_eV": -2.07, "lower_mark_eV": -3.2, "upper_mark_eV": -0.9}}, "shares_within_0.3_eV_of_the_valence_band_top_percent": {"Po 6p": 70, "Se 4p": 18, "Ti 3d": 8, "the rest": 4}, "shares_within_0.3_eV_of_the_conduction_band_bottom_percent": {"Ti 3d": 86, "Se 4p": 5, "Po 6p": 2, "the rest": 8}, "shares_of_the_highest_filled_state_percent": {"Po 6p": 76, "Se 4p": 12, "Ti 3d": 10, "the rest": 2}, "shares_of_the_lowest_empty_state_percent": {"Ti 3d": 87, "Se 4p": 5, "Po 6p": 1, "the rest": 7}}, "ground_state": {"method": "r²SCAN+rVV10", "program": "our DFT code", "energy_above_hull_meV_per_atom": 21, "magnetic_order": "none"}, "notes_on_the_results": {"notes": ["Part of Ti 3d lies far down, among the s bands, which pull its lower mark down to −5.0 eV, so that isn't given as a value.", "The highest energy at which Rb 4p holds most of the states is −10.45 eV, and the next band begins 6.60 eV above that.", "The remaining notes are on the crystal's structure and ground state.", "The crystal's relaxation began in space group P-1 with 12 atoms in the primitive cell, and ended within 0.03 Å of the higher symmetry of space group C2/m."]}, "run_times": {"this_property": ["Our DFT code, r²SCAN+rVV10 single point with density of states (12 atoms, 80 k-points, 504-point k-mesh for the density of states): 1.9 min on 16 vCPUs (Intel Xeon)."]}}